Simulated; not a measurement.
{"formula": "Sr2La4As3O2", "space_group": "I4/mmm", "property": "Bader charges", "method": {"name": "r²SCAN+rVV10, with Bader's analysis of the density", "program": "our DFT code", "known_error": "In our tests on over 100 crystals, our DFT code's and VASP's mean charges of an element differed by 0.01 e in the median, and by about 0.3 e at most, in perchlorates, where our DFT code's match a calculation with all the electrons."}, "notes": ["A Bader charge is not an oxidation state: in a salt it's usually smaller, and in an alloy it also counts how the atoms share the space.", "Our own script averages the atoms' charges, and gives any maximum of the density on a bond between two like atoms of a non-metal or metalloid to those atoms.", "Electrons between the atoms, as in an electride, count as an atom's unless the density has a maximum there."], "structure": {"cell": {"a": 4.792, "c": 24.852}, "sites": [["Sr", "4e", 0, 0, 0.2996], ["La", "8g", 0, 0.5, 0.0796], ["As", "2a", 0, 0, 0], ["As", "4e", 0, 0, 0.1717], ["O", "4e", 0, 0, 0.3986]], "relaxed_in": "r²SCAN+rVV10", "starting_structure": "a calculated one from the Alexandria database"}, "values": {"mean_charges_e": {"Sr": 1.45, "La": 1.45, "As": -1.95, "O": -1.44}, "mean_basin_volumes_Å3": {"Sr": 21.4, "La": 22.6, "As": 41.3, "O": 14.1}}, "ground_state": {"method": "r²SCAN+rVV10", "program": "our DFT code", "energy_above_hull_meV_per_atom": 48, "magnetic_order": "none"}, "run_times": {"this_property": ["Our DFT code, r²SCAN+rVV10 single point with Bader charges (11 atoms, 324 k-points): 44 s on 4 vCPUs (AMD EPYC)."]}}